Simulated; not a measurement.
{"formula": "Sr3CaPo4", "space_group": "Cmmm", "property": "electric field gradients and quadrupole couplings", "method": {"name": "r²SCAN+rVV10", "program": "dft", "known_error": "In our tests on 74 crystals, 83 quadrupole couplings of various elements lay typically 10% from the measured ones, and within 25% four times in five, though small ones can be far off."}, "notes": ["The gradients are for atoms at rest. Vzz is the tensor's principal value of largest size. A coupling is the size of eQVzz/h, for the isotope's tabulated quadrupole moment Q (Stone, IAEA, INDC(NDS)-0833, 2021). A site's number counts its element's sites in the structure's order.", "Spin–orbit coupling is left out, which can move the gradients at and beside Po. In our tests it moved some heavy elements' by next to nothing, and Bi's in Bi₂Se₃ by over half.", "We haven't compared a gradient at Po1 and Po2 with measurement, so the known error doesn't cover it.", "The remaining notes are on the crystal's structure and ground state.", "Nearly all the compounds of Po from which the hull is built are copies of like elements' compounds, so a missing competing phase is likelier than usual.", "Without spin–orbit coupling, the gap in r²SCAN+rVV10 of a compound of Pb, Bi or Po can be far wider than the real one, as it is in PbTe and Bi₂Te₃.", "With spin–orbit coupling a gap in r²SCAN+rVV10 is usually too narrow, so it needn't be nearer the real one than the gap without."], "caution": "Some of these results are doubtful; see the notes after them.", "structure": {"cell": {"a": 9.528, "b": 13.473, "c": 4.763}, "sites": [["Sr", "2a", 0, 0, 0], ["Sr", "4f", 0.25, 0.25, 0.5], ["Ca", "2b", 0.5, 0, 0], ["Po", "4h", 0.2584, 0, 0.5], ["Po", "4i", 0, 0.2542, 0]], "relaxed_in": "r²SCAN+rVV10", "starting_structure": "a guess, made by putting other elements into another crystal's structure, with its cell estimated from like compounds, by learned potentials and a fit to DFT's volumes"}, "values": {"sites": {"Sr1": {"Vzz_1e21_V_per_m2": 0.16, "asymmetry": 0.66, "isotope": "87Sr", "quadrupole_coupling_size_MHz": 1.18, "highest_NQR_line_MHz": 0.189}, "Sr2": {"Vzz_1e21_V_per_m2": 0.25, "asymmetry": 0.9, "isotope": "87Sr", "quadrupole_coupling_size_MHz": 1.88, "highest_NQR_line_MHz": 0.292}, "Ca": {"Vzz_1e21_V_per_m2": 0.076, "asymmetry": 0.64, "Vzz_axis": "along a", "isotope": "43Ca", "quadrupole_coupling_size_MHz": 0.075, "highest_NQR_line_MHz": 0.015}, "Po1": {"Vzz_1e21_V_per_m2": -8.3, "asymmetry": 0.04}, "Po2": {"Vzz_1e21_V_per_m2": 8.27, "asymmetry": 0.0}}}, "ground_state": {"method": "r²SCAN+rVV10", "program": "dft", "energy_above_hull_meV_per_atom": 7, "magnetic_order": "none"}, "notes_on_the_results": {"notes": ["Where the asymmetry is near 1, Vzz's sign and axis say little."]}, "run_times": {"this_property": ["r²SCAN+rVV10 single point with electric field gradients (8 atoms, 120 k-points): 39 s on 4 vCPUs (Intel Xeon)."]}}